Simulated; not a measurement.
{"formula": "SmMnSi", "space_group": "P4/nmm", "property": "magnetic ground state among collinear orders", "method": {"name": "r²SCAN", "program": "our DFT code", "known_error": "On metals of V to Ni other than oxides and halides in our tests, it told rightly whether a magnet has a net moment or is an antiferromagnet in 82 of 96, made strong magnets' net moments 14% too large on average, and gave moments to 13 of 22 that have no magnetic order. Its competing phases and elements may have used one too. Put on one zero, their energies agreed within 0.13 meV per atom in nine of ten, but about one magnetic run in fifty ended in another state."}, "notes": ["The moments are spins alone, and a site's is that within a sphere whose radius is about 0.4 of its atom's shortest bond.", "Sm is calculated as trivalent, with its 4f electrons held in the core, so their moment and levels are left out. Its PAW file is pslibrary's, regenerated with an added f projector that was set by agreement with VASP.", "r²SCAN can give a metal moments that are too large, or that the real one lacks, and can choose the wrong order.", "r²SCAN's large moments on Mn made several metals' volumes over 5% too large in our tests."], "caution": "Some of these results are doubtful; see the notes after them.", "structure": {"origin_choice": 2, "cell": {"a": 4.083, "c": 7.294}, "sites": [["Sm", "2c", 0.25, 0.25, 0.347], ["Mn", "2a", 0.75, 0.25, 0], ["Si", "2c", 0.25, 0.25, 0.7863]], "relaxed_in": "r²SCAN", "starting_structure": "a calculated one from the Materials Project"}, "values": {"magnetic_order_without_4f_moments": "antiferromagnetic", "kind_of_order_is_decided_in_this_method": true, "net_moment_without_4f_moments_μB_per_formula_unit": 0.0, "site_moments_without_4f_moments_μB": {"Mn": [3.69, -3.69]}, "list_of_orders": [{"order": "the ground state's order (spins opposed in all of the Mn–Mn pairs at 2.89 Å, none at 4.09 Å and none at 7.28 Å)", "energy_meV_per_magnetic_atom": -197}, {"order": "spins opposed in all of the Mn–Mn pairs at 2.89 Å, none at 4.09 Å and all at 7.28 Å", "energy_meV_per_magnetic_atom": -187}, {"order": "spins opposed in half of the Mn–Mn pairs at 2.89 Å, half at 4.09 Å and all at 7.28 Å", "energy_meV_per_magnetic_atom": -101}, {"order": "spins opposed in half of the Mn–Mn pairs at 2.89 Å, all at 4.09 Å and all at 7.28 Å", "energy_meV_per_magnetic_atom": -47}, {"order": "parallel spins", "energy_meV_per_magnetic_atom": 0}]}, "ground_state": {"method": "r²SCAN", "program": "our DFT code", "energy_above_hull_meV_per_atom": 0}, "notes_on_the_results": {"notes": ["By their coarse meshes of k-points, the list's energies can be several meV off.", "Spins are opposed in all of the Mn–Mn pairs at 2.89 Å and in none at 4.08 Å. The spins form alternating (100) layers, 2.0 Å apart.", "This is the lowest state found from 25 collinear starts. The list's distances and energies, per Mn, are from rougher runs with fewer k-points, on one structure close to the final one. With the two compared states relaxed and with the full k-points, this state lies 180 meV per Mn below parallel spins. The list leaves out further states, from +50 up."]}}